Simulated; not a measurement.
{"material": "amorphous Hf₆₆Nb₃₄ oxide", "nominal_atomic_percent": {"Hf": 20.82, "Nb": 10.73, "O": 68.45}, "how_its_cells_were_made": "The learned potential PET-MAD-S 1.6 cooled 6 melts of about 99 atoms (starting temperature 4100 to 4400 K) at 91 to 97 K/ps, with its pressure corrected to DFT's, to 45% of their starting temperature, and then to 300 K in a few ps. VASP, in r²SCAN+rVV10 without spin, then relaxed each glass's atoms and volume at 0 K. Springs kept the hot anions from pairing. So fast a quench leaves more disorder than a real glass has, and the composition may really crystallise or unmix.", "cell": "Number 1 of 6. One cell's values scatter about the glass's.", "atoms_in_the_cell": {"Hf": 21, "Nb": 10, "O": 67}, "structure": {"method": "A learned potential's quench, last relaxed in r²SCAN+rVV10 by our DFT code.", "cubic_cell_side_angstrom": 10.952, "positions_angstrom": {"Hf": [[6.61, 7.93, 1.96], [1.11, 7.59, 9.71], [3.54, 10.38, 2.14], [8.86, 2.42, 0.36], [4.96, 0.24, 7.45], [2.49, 10.79, 9.44], [6.34, 5.11, 0.17], [3.27, 1.59, 4.5], [9.53, 8.14, 7.16], [10.5, 4.54, 8.23], [6.54, 10.68, 10.32], [5.19, 4.62, 5.82], [4.39, 8.22, 10.45], [6.01, 8.25, 5.13], [3.24, 7.03, 3.44], [6.58, 7.09, 8.15], [8.78, 8.3, 10.36], [3.42, 8.3, 7.14], [2.88, 3.05, 7.81], [7.27, 3.05, 8.56], [2.34, 4.94, 0.17]], "Nb": [[4.24, 3.95, 2.66], [7.92, 5.03, 3.26], [1.01, 2.26, 2.29], [9.85, 0.24, 8.52], [6.91, 2.05, 5.01], [3.93, 2.23, 0.02], [10.68, 2.38, 5.57], [10.04, 5.45, 0.58], [10.89, 6.11, 5.16], [8.01, 10.73, 2.61]], "O": [[2.73, 8.63, 2.32], [4.45, 5.35, 4.08], [3.07, 5.48, 2.05], [10.24, 7.84, 5.28], [9.75, 5.5, 3.8], [7.05, 1.34, 3.29], [10.54, 6.27, 7.19], [10.24, 1.6, 7.24], [5.51, 1.4, 10.89], [5.25, 9.59, 1.04], [3.63, 1.48, 9.01], [7.86, 0.75, 0.84], [7.15, 3.35, 10.6], [7.64, 8.06, 6.57], [1.74, 7.61, 7.88], [7.06, 9.38, 3.66], [7.98, 6.41, 0.72], [6.3, 0.6, 5.92], [4.99, 2.91, 4.44], [9.67, 4.18, 10.2], [8.87, 1.8, 9.38], [2.41, 9.05, 10.35], [6.3, 4.55, 2.23], [4.71, 10.1, 9.42], [8.04, 9.17, 1.2], [1.92, 0.74, 2.85], [8.89, 4.13, 1.7], [1.43, 1.66, 5.48], [5.11, 7.86, 3.28], [5.32, 9.29, 6.72], [3.3, 3.79, 9.64], [5.37, 6.87, 0.69], [8.7, 3.99, 7.71], [6.5, 0.94, 8.6], [8.73, 2.03, 5.28], [3.8, 1.64, 6.49], [2.16, 2.98, 0.86], [3.75, 7.83, 5.28], [2.9, 6.74, 10.56], [10.89, 4.19, 5.99], [0.68, 5.56, 9.86], [5.84, 6.45, 6.28], [8.47, 10.21, 9.65], [9.59, 10.13, 7.03], [4.52, 4.15, 0.63], [2.95, 10.2, 7.53], [4.56, 7.45, 8.58], [1.58, 6.38, 4.46], [6.39, 5.25, 9.06], [8.54, 7.05, 8.78], [2.53, 3.27, 3.49], [10.74, 2.73, 3.62], [9.61, 10.92, 3.19], [6.17, 3.15, 6.87], [4.31, 2.1, 2.09], [7.25, 4.19, 4.74], [2.99, 0.5, 0.38], [6.63, 8.44, 9.86], [10.42, 7.34, 0.31], [10.44, 8.72, 9.08], [3.52, 4.58, 6.8], [10.68, 1.86, 0.99], [0.57, 4.9, 1.46], [1.03, 3.27, 8.19], [0.58, 0.3, 9.31], [4.12, 10.83, 3.95], [7.39, 6.79, 3.52]]}}, "density": {"method": "The volume that VASP's r²SCAN+rVV10 gave after the learned potential's quench.", "known_error": "It was 4% from the measured density (root mean square) in 45 oxide glasses and dense films.", "g_per_cm3": 7.27}, "thermal_conductivity": {"method": "Calculated by the harmonic theory of Allen and Feldman, in r²SCAN+rVV10 without spin, by our plane-wave PAW DFT code. That relaxed the cell's atoms again at its volume, to 0.003 eV/Å, and found its force constants by perturbation theory, at 500 eV and Γ. They were interpolated to 4×4×4 wavevectors, with the long-ranged forces of the Born charges. A mode's diffusivity sums its couplings to the others by the heat flux, and we gave that sum's delta function a Gaussian's standard deviation of 1.1 meV, which is four spacings of the lower half of the modes. The modes have Bose–Einstein statistics, and the structure is frozen at every temperature. Anharmonicity, the long free paths of sound waves, any electrons' heat and a film's interfaces are left out.", "known_error": "It usually reads low, and it failed its check on films. For about 55 bulk oxide glasses at room temperature, it gave a median 0.8 of the measured value, and 0.65 to 1.1 for eight in ten. About a quarter of those were measured as diffusivities, which we multiplied by our own heat capacities. For 19 oxide and nitride films the median was 0.8 too, but that range was 0.5 to 1.6, and it predicted the changes between one laboratory's films no better than assuming none. In–Zn and In–Ga–Zn oxides read 0.45 to 0.75, and no oxide of Hf or Zr could be checked. Other temperatures are nearly unchecked, and the cold values can be much lower still, as Si₃N₄'s was at 100 K.", "at_300_k_w_per_m_k": 0.776, "along_x_y_and_z_at_300_k_w_per_m_k": [0.82, 0.731, 0.777], "by_temperature_w_per_m_k": {"100 K": 0.396, "150 K": 0.536, "200 K": 0.641, "250 K": 0.719, "300 K": 0.776, "400 K": 0.849, "500 K": 0.891, "600 K": 0.917}}, "dielectric_response": {"method": "Perturbation theory in r²SCAN+rVV10 by our DFT code, on a shifted 2×2×2 mesh, with the ions' part from the harmonic modes at Γ. One soft mode can dominate that part in a cell.", "known_error": "These weren't themselves checked against measurements. In 356 oxide cells both constants were a median 2% above those of a method in VASP, whose static constant erred by about 25% against measured oxides. That one was 1.6 to 1.8 times too high for five of nine films with much La or Zr, and only 0.4 to 0.6 of the four highest measured constants, those of Nb₂O₅, SrTa₂O₆, LaLuO₃ and a bismuth borate.", "electronic_dielectric_constant": 4.31, "static_dielectric_constant": 18.6, "mean_born_charges_e": {"Hf": 5.06, "Nb": 5.81, "O": -2.45}}, "run_times": ["r²SCAN+rVV10 relaxation, perturbation theory with a field and Allen–Feldman sums in our DFT code (98 atoms): 833 s on 16 vCPUs (AMD EPYC)."]}